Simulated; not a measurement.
{"formula": "Ba3CoO5", "space_group": "I4/mcm", "property": "magnetic ordering temperature, exchange couplings and magnons", "method": {"name": "r²SCAN+U (U = 2.3 eV on Co) fit to collinear orders' energies, with a classical Monte Carlo", "program": "The DFT code and UppASD 6.0.2", "known_error": "On oxides and fluorides with a U it was mostly too low, and came within a quarter of the measured ordering temperature for 7 of 9 in our first test but only 1 of 11 in a second, where it gave 0.1 to 2 times the measured one, and it was far too high for a ferromagnetic iodide."}, "notes": ["The couplings are from the energies of collinear orders, with the relaxed crystal held. 12 runs were made, in cells of up to 36 atoms. The k-meshes have 32 to 75 points.", "The magnons are from linear spin-wave theory without anisotropy.", "The Curie–Weiss temperature is much rougher than an ordering temperature, and can have the wrong sign where couplings compete.", "A coupling's neighbours are the number of such pairs that an atom of its first site has, on average.", "With the same couplings, quantum spins S would have mean-field and Curie–Weiss temperatures (S + 1)/S times as large as these classical ones.", "With a U the couplings and magnons may still be too strong. Classical spins order too low, which can hide that in the temperature.", "The remaining notes are on the crystal's structure and ground state.", "In our tests on oxides, the gap in r²SCAN with a U missed measured ones by 0.5 eV on average, and was about as often too wide as too narrow.", "r²SCAN+U can choose the wrong magnetic order, or give one to a crystal that really has none."], "structure": {"cell": {"a": 7.282, "c": 11.655}, "sites": [["Ba", "4a", 0, 0, 0.25], ["Ba", "8h", 0.1763, 0.6763, 0], ["Co", "4b", 0, 0.5, 0.25], ["O", "4c", 0, 0, 0], ["O", "16l", 0.1382, 0.6382, 0.3434]], "relaxed_in": "r²SCAN+U (U = 2.3 eV on Co)", "starting_structure": "a calculated one from the Materials Project"}, "values": {"neel_temperature_K": 12, "mean_field_temperature_K": 15, "curie_weiss_temperature_K": 5.3, "model_keeps_the_order": true, "magnon_bandwidth_meV": 2.5, "fastest_magnon_speed_km_per_s": 0.48, "mean_spins_with_what_they_induce_μB": {"Co": 5.0}, "chief_couplings": [{"pair": "Co–Co", "distance_Å": 5.15, "neighbours": 4, "spins": "parallel", "J_meV": 0.63}, {"pair": "Co–Co", "distance_Å": 5.83, "neighbours": 2, "spins": "opposed", "J_meV": -0.08}, {"pair": "Co–Co", "distance_Å": 7.28, "neighbours": 4, "spins": "parallel", "J_meV": 0.02}, {"pair": "Co–Co", "distance_Å": 7.78, "neighbours": 8, "spins": "opposed", "J_meV": -0.13}]}, "ground_state": {"method": "r²SCAN+U", "program": "dft", "energy_above_hull_meV_per_atom": 0, "magnetic_order": "antiferromagnetic"}, "notes_on_the_results": {"notes": ["They are fitted to E = −Σ J e·e over pairs of unit vectors, so a positive J favours parallel spins. There are 5 couplings, out to 9.3 Å, which take in those of longer bonds. Of the couplings, 1 is too small to tell from none, and taken as none. The fit misses the energies by 0.01 meV per spin, where those energies span 3.6 meV per spin.", "All of one atom's couplings add up to: Co +3.86 meV. In such a sum each counts as positive where it favours this order. In the model, parallel spins lie 1.2 meV per spin above this order, with the structure held.", "In the model this order is stable against every small turn, so no spiral, canting or other order lies lower."]}, "run_times": {"this_property": ["r²SCAN+U single point, 10 runs (36 atoms, spin-polarised): from 15 s (36 k-points) to 58 s (32 k-points) on 16 vCPUs (AMD EPYC), summing to 4.0 min.", "r²SCAN+U single point, 2 runs (18 atoms, 75 k-points, spin-polarised): 74 s to 1.7 min each on 4 vCPUs (Intel Xeon).", "UppASD, classical Heisenberg Monte Carlo temperature scan with the model's ground state and spin waves (4 spins and 36 couplings per cell, supercells of some thousands of spins): 25 s on 16 vCPUs (AMD EPYC).", "Together these used 83 vCPU-minutes."]}}